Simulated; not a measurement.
{"material": "amorphous Si₉₃N₇ at 2.336 g/cm³", "nominal_atomic_percent": {"N": 7.0, "Si": 93.0}, "how_its_cells_were_made": "Learned potentials (NEPs) cooled 6 melts of about 101 atoms (starting temperature 2100 to 2400 K) at 3.7 to 230 K/ps, at the stated density. Of several coolings of each, the amorphous one of lowest energy was annealed by the learned potential PET-MAD. The amorphous ones were 4 from NEP89 and 2 from the NEP fitted to PBEsol. VASP, in r²SCAN+rVV10 without spin, then relaxed each glass's atoms at 0 K. Springs hindered gas molecules from forming while it was hot. The density is an input. So fast a quench leaves far more dangling bonds than a real film has, and the composition may really crystallise or unmix.", "cell": "Number 4 of 6. One cell's values scatter about the glass's.", "atoms_in_the_cell": {"N": 6, "Si": 92}, "structure": {"method": "A learned potential's quench, last relaxed in r²SCAN+rVV10 by our DFT code.", "cubic_cell_side_angstrom": 12.378, "positions_angstrom": {"N": [[0.42, 1.27, 5.53], [4.58, 11.13, 9.08], [8.99, 4.53, 6.6], [7.85, 5.08, 1.77], [5.28, 4.73, 2.92], [10.88, 9.32, 5.24]], "Si": [[4.92, 1.66, 7.12], [12.13, 0.2, 1.57], [12.2, 5.22, 11.16], [3.81, 5.94, 11.45], [2.73, 2.44, 7.4], [11.57, 9.37, 3.6], [2.95, 6.26, 1.2], [8.15, 7.65, 4.25], [4.19, 7.24, 4.93], [9.72, 1.39, 11.97], [7.79, 10.8, 8.07], [10.67, 11.94, 10.91], [9.98, 5.44, 7.75], [2.34, 11.38, 11.86], [12.06, 9.99, 8.47], [6.1, 3.02, 5.66], [7.36, 1.72, 4.13], [9.94, 7.47, 0.64], [9.95, 7.93, 5.78], [5.44, 9.38, 12.23], [2.03, 4.46, 4.31], [7.17, 9.49, 3.07], [7.89, 6.32, 0.49], [7.38, 4.13, 7.19], [2.14, 4.63, 8.0], [8.8, 5.66, 3.14], [6.39, 7.42, 5.79], [2.88, 2.06, 1.77], [3.54, 1.63, 3.93], [8.99, 10.41, 10.14], [4.1, 11.03, 0.91], [3.6, 6.28, 7.07], [9.91, 2.29, 3.98], [4.28, 10.03, 7.74], [4.87, 7.86, 10.43], [2.68, 10.06, 2.52], [8.97, 0.09, 4.42], [5.85, 1.71, 9.31], [1.21, 6.55, 5.09], [4.51, 0.04, 5.35], [6.26, 7.9, 1.49], [10.46, 8.67, 9.6], [4.56, 2.22, 11.21], [4.74, 1.0, 0.86], [11.06, 4.15, 9.38], [3.37, 8.1, 8.62], [1.89, 4.25, 1.94], [0.71, 11.2, 3.25], [7.28, 5.21, 10.8], [7.58, 3.3, 9.37], [10.39, 1.12, 7.92], [1.8, 1.0, 9.02], [6.69, 1.79, 1.91], [8.65, 11.18, 2.38], [10.84, 2.19, 1.62], [0.87, 9.22, 11.81], [9.6, 4.49, 4.95], [11.4, 5.91, 5.68], [6.33, 9.56, 6.7], [6.88, 7.01, 9.34], [2.96, 11.46, 9.66], [2.01, 4.77, 10.38], [5.71, 10.49, 4.65], [9.05, 7.58, 8.11], [2.81, 11.0, 6.14], [1.69, 9.43, 9.5], [6.38, 4.13, 1.69], [1.82, 2.32, 5.29], [7.94, 0.25, 0.63], [0.68, 11.91, 5.47], [4.7, 6.41, 2.72], [1.48, 1.03, 0.28], [2.2, 2.42, 10.87], [10.2, 9.58, 1.7], [0.23, 7.38, 3.1], [11.44, 2.19, 6.11], [9.61, 2.36, 9.77], [7.09, 10.94, 11.49], [11.29, 10.58, 6.36], [1.69, 8.21, 1.43], [10.94, 6.01, 2.16], [12.27, 4.16, 7.32], [3.6, 9.47, 4.56], [5.95, 5.94, 7.51], [4.44, 3.85, 4.2], [11.53, 7.5, 11.32], [12.06, 12.3, 9.06], [12.03, 4.22, 1.04], [11.59, 10.7, 0.25], [6.15, 11.8, 9.47], [5.41, 4.32, 11.9], [9.33, 11.86, 6.69]]}}, "density": {"method": "It's an input.", "g_per_cm3": 2.34}, "pressure": {"method": "The static pressure at that density, in r²SCAN+rVV10 by our DFT code.", "known_error": "It was within 1.5 GPa of VASP's in 19 films. It depends on the quench, and isn't a prediction of a deposited film's stress.", "gpa": -0.4}, "thermal_conductivity": {"method": "Calculated by the harmonic theory of Allen and Feldman, in r²SCAN+rVV10 without spin, by our plane-wave PAW DFT code. That relaxed the cell's atoms again at its volume, to 0.003 eV/Å, and found its force constants by perturbation theory, at 500 eV and the k-point (¼, ¼, ¼). They were interpolated to 4×4×4 wavevectors. The long-ranged forces of the Born charges are left out in this cell, where the filled and empty levels at that k-point, which may be a defect's, lie within 0.5 eV, and the levels there are smeared by 0.05 eV. A mode's diffusivity sums its couplings to the others by the heat flux, and we gave that sum's delta function a Gaussian's standard deviation of 1.1 meV, which is four spacings of the lower half of the modes. The modes have Bose–Einstein statistics, and the structure is frozen at every temperature. Anharmonicity, the long free paths of sound waves, any electrons' heat and a film's interfaces are left out.", "known_error": "It failed its check, and can read far too low. For 17 films of silicon nitride, silicon and carbon at room temperature, it gave a median 0.7 of the measured value, and 0.4 to 1.0 for eight in ten. It told them apart no better than one constant does. Hydrogenated silicon came out at a third of the measured value, and a bulk diamond-like carbon at under a tenth. Three carbon films read 0.8 to 1.5 at room temperature, and 0.4 to 0.9 at 100 K.", "cautions": ["Some of these results are doubtful; see the notes after them."], "at_300_k_w_per_m_k": 0.766, "along_x_y_and_z_at_300_k_w_per_m_k": [0.704, 0.764, 0.829], "by_temperature_w_per_m_k": {"100 K": 0.454, "150 K": 0.602, "200 K": 0.685, "250 K": 0.735, "300 K": 0.766, "400 K": 0.8, "500 K": 0.817, "600 K": 0.826}, "notes_on_the_results": {"cautions": ["In this cell, halving or doubling the Gaussian changes the value at 300 K by 12%.", "In this cell, halving or doubling the Gaussian changes the value at 100 K by 19%."]}}, "run_times": ["r²SCAN+rVV10 relaxation, perturbation theory and Allen–Feldman sums in our DFT code (98 atoms): 1,502 s on 16 vCPUs (AMD EPYC)."]}